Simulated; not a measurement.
{"formula": "Pd6Pt2Sb", "space_group": "Immm", "property": "relaxed structure and formation energy", "method": {"name": "r²SCAN", "program": "dft", "known_error": "On alloys and other crystals with few anions or none in our tests, it missed measured formation enthalpies by 0.05 eV per atom and volumes by 1.5% on average. Its competing phases and elements may have used any of our builds. Put on one zero, their energies agreed within 0.13 meV per atom in nine of ten, but about one magnetic run in fifty ended in another state."}, "notes": ["A learned potential took the relaxation's first steps, and DFT finished it. No distortion of lower symmetry was looked for, except any that an order of spins or orbitals brings, so the crystal may be unstable against one.", "The values with spin–orbit coupling rest on a further run, with no atom moved. All the others leave it out.", "The hull is built from a list of measured and predicted phases of these elements, in the same method. Most of those were relaxed by a learned potential and then loosely by DFT, which in a few left the potential's cell as it was.", "In our tests the cohesive energies of 22 transition metals missed by 0.4 eV per atom on average, and a compound carries its elements' errors in proportion.", "The states at the Fermi level are averaged over about 0.1 eV.", "A label such as Pd1 counts that element's sites, in the structure's order.", "The formation energy is relative to fcc Pd (ferromagnetic in r²SCAN, unlike the real metal; the moments lower that metal by about 10 meV per Pd atom), fcc Pt and rhombohedral Sb.", "Our list of phases has no other structure of this formula, so none was compared."], "structure": {"cell": {"a": 4.656, "b": 7.618, "c": 8.14}, "sites": [["Pd", "4g", 0, 0.3161, 0], ["Pd", "8l", 0, 0.3203, 0.3315], ["Pt", "4i", 0, 0, 0.1684], ["Sb", "2c", 0.5, 0.5, 0]], "relaxed_in": "r²SCAN", "before_relaxation": {"source": "a calculated one from the Alexandria database", "space_group": "Immm", "cell": {"a": 4.692, "b": 7.683, "c": 8.228}, "sites": [["Pd", "4g", 0, 0.3158, 0], ["Pd", "8l", 0, 0.3197, 0.331], ["Pt", "4i", 0, 0, 0.1682], ["Sb", "2c", 0.5, 0.5, 0]]}}, "values": {"formation_energy_eV_per_atom": -0.138, "energy_above_hull_meV_per_atom": 83, "cohesive_energy_eV_per_atom": 4.42, "band_gap_eV": 0.0, "states_at_fermi_level_per_eV_per_atom": 1.0, "unenhanced_sommerfeld_coefficient_mJ_per_K2_per_mol_of_atoms": 2.35, "density_g_per_cm3": 13.23, "volume_Å3_per_atom": 16.04, "magnetic_order": "none", "formation_energy_with_spin_orbit_eV_per_atom": -0.133, "band_gap_with_spin_orbit_eV": 0.0, "states_at_fermi_level_with_spin_orbit_per_eV_per_atom": 0.9, "dimensions_of_bonding": 3, "is_polar": false, "nearest_neighbours_Å": {"Pd–Pd": 2.7, "Pt–Sb": 2.7}, "neighbours": {"Pd1": "7 Pd (2 at 2.70, 1 at 2.80 and 4 at 2.89 Å), 2 Sb at 2.72 Å and 2 Pt at 2.77 Å", "Pd2": "7 Pd at 2.70 to 2.89 Å, 3 Pt (2 at 2.70 and 1 at 2.78 Å) and 1 Sb at 2.80 Å", "Pt": "1 Sb at 2.70 Å, 8 Pd (4 at 2.70, 2 at 2.77 and 2 at 2.78 Å) and 1 Pt at 2.74 Å", "Sb": "2 Pt at 2.70 Å and 8 Pd (4 at 2.72 and 4 at 2.80 Å)"}, "lowest_mixture_of_other_formulas": [{"formula": "Pd5Sb", "space_group": "C2/m", "share_of_atoms": 0.667, "formation_energy_eV_per_atom": -0.315, "structure_is_by_analogy": true}, {"formula": "Pd3Pt5", "space_group": "R-3m", "share_of_atoms": 0.222, "formation_energy_eV_per_atom": -0.036, "structure_is_from": "Alexandria"}, {"formula": "PdPt3", "space_group": "Cmmm", "share_of_atoms": 0.111, "formation_energy_eV_per_atom": -0.03, "structure_is_from": "Alexandria"}], "energy_above_that_mixture_meV_per_atom": 83}, "notes_on_the_results": {"notes": ["No lower state came from starting with parallel or opposed spins."]}, "run_times": {"relaxation_and_ground_state": ["The learned potential PET-MAD, first guess at the structure, which DFT may not use (9 atoms): 13 s on 4 vCPUs (Intel Xeon).", "r²SCAN single point, 10 runs (9 atoms): from 16 s (256 k-points, light settings) to 34 s (256 k-points, spin-polarised, light settings) on 4 vCPUs (Intel Xeon), summing to 4.4 min.", "r²SCAN single point, 7 runs (spin-polarised, light settings): from 12 s (18 atoms, 128 k-points) to 28 s (9 atoms, 256 k-points) on 16 vCPUs, summing to 1.9 min.", "r²SCAN relaxation (9 atoms, 288 k-points, 5 steps): 18 s on 16 vCPUs (Intel Xeon).", "r²SCAN single point with band energies (9 atoms, 320 k-points, bands at 231 k-points): 13 s on 16 vCPUs (AMD EPYC).", "r²SCAN single point with density of states (9 atoms, 144 k-points, 1,152-point k-mesh for the density of states): 7 s on 16 vCPUs (AMD EPYC).", "r²SCAN+SOC single point with density of states (9 atoms, 144 k-points, 1,152-point k-mesh for the density of states): 36 s on 16 vCPUs (Intel Xeon).", "Together these used 69 vCPU-minutes."]}}